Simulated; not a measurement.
{"subject": "A step of wet etching: the Si–C bond of Si(OH)₂F–CH₂SiH₃, attacked in water by HF, with 3 further water molecules", "context": "The cluster is a free molecule that stands for one site of SiC or SiCO, with no lattice to hold it. The etchant is met in dilute HF. Clusters and etchants are crossed systematically, so this needn't be a workable etch, and one step's rate isn't a film's etch rate.", "cluster_smiles": "O[Si:1](O)(F)[CH2:2][SiH3]", "etchant_smiles": "[FH:3]", "numbered_atoms": "1 is the centre, 2 leaves it, and 3 or an atom like it attacks. Protons on N, O, S and halogens are free to move, so the names are of the starting forms.", "total_charge": 0, "method": {"search": "A learned potential (OrbMol-v2), with a correction for the solvent that we fitted to DFT, searched at random for the complexes, intermediates and saddles, with protons passing directly or by way of the other molecules. It kept only paths on which the named etchant breaks the named bond, though a water may bind the centre too, and which leave the cluster's other bonds whole. So an attack by another of the molecules, on another bond or on a capping group may be faster. Most of that search ran on a quicker network that we taught to copy the potential, which then refined the lowest. All structures are closed shells, so no path by way of radicals, or of the solid's own electrons and holes, was searched.", "structures_and_vibrations": "B3LYP-D4 in PySCF, in a C-PCM continuum of water with SMD's radii (but at least 2 Å for metals), then converged the lowest candidates, followed each saddle downhill to both its ends by relaxations in short steps, and gave the vibrations, by differences of its forces. Its basis is def2-SVP on H to F, and def2-TZVP on heavier atoms without the main groups' f functions, with diffuse functions on N, chalcogens and halogens. Every structure, vibration and energy here is from DFT or beyond. ", "energies": "Final energies are single points by PySCF, in the def2-TZVPD basis with density fitting, in SMD's continuum of water at 25 °C, with SMD18's radii for Br and I and at least 2 Å for each metal. Elements past Kr have def2's scalar-relativistic core potentials, and there is no other relativity, no spin–orbit coupling and no counterpoise correction. The second continuum is C-PCM, with 1.2 times the van der Waals radii (1.32 Å for H, and at least 2.4 Å for metals) and no surface tensions. The values in a vacuum are on the same structures. There most ions with two or more negative charges don't bind their last electrons, which only the basis holds in. CCSD(T) is a composite estimate of its basis limit in a vacuum, with ωB97M-V's solvation energy added: Hartree–Fock in quadruple zeta, MP2's correlation extrapolated from triple and quadruple zeta (both by PySCF), and Psi4's DLPNO-CCSD(T) less its local MP2 in triple zeta, with its normal cut-offs, but for a tight one on pairs and looser ones on triples. The bases are jun-cc-pV(n+d)Z for H, B to F and Al to Cl, cc-pwCVnZ for the d block, and aug-cc-pwCVnZ less its highest diffuse shell for the heavier p block, with core potentials from Cu on. The d block's outer cores and the heavier p block's d shells are correlated, and other cores are frozen. On 14 small reactions of ours, the local approximation was 0.014 eV (0.6% of their mean size) from canonical CCSD(T) on average, and at most 0.04 eV (3%), and bound every complex a little too weakly.", "charges_and_bond_orders": "Charges, Wiberg's bond orders (both in intrinsic atomic orbitals) and frontier levels are ωB97M-V's in SMD. Atoms are numbered by their lines in that point's own structure, and angles are in degrees.", "free_energies": "A free energy adds to each method's energy the zero-point and thermal terms of a rigid rotor and harmonic oscillator, with Grimme's free-rotor entropy for soft modes, at 1 mol/L. Each state is the lowest arrangement that was found for it, with no symmetry number or entropy of conformers, so values are for one bond. Changes of conformer and of hydrogen bonds, the moves of protons away from an intermediate's centre or within the reactants' and products' complexes, and a metal's uptake of water are all taken to be fast.", "barriers_and_rates": "The barrier is the largest rise in free energy along the path, from the separate reactants, their complex, or any intermediate that is reached before that rise's top. B3LYP-D4, with estimated thermal terms, judges which minima off the path are so reached. But where such a minimum seemed deep enough to raise the barrier, and its way in lay within about 30 kJ/mol of that top, ωB97M-V at 25 °C settles it for all methods. Every method's barrier is along the path that is lowest by ωB97M-V, which needn't be its own lowest. Rates are Eyring's, with no tunnelling or recrossing. The continuum is that of pure water at 25 °C at every temperature, which is a rough stand-in for a hot or concentrated bath, and its own entropy is counted in the energy. Bringing molecules together costs a gas's entropy here, so a barrier from the separate reactants probably grows too fast with temperature, by roughly 15 kJ/mol in 100 K, and these rates give no reliable activation energy."}, "known_errors": "These calculations missed their check against measurements, in every method. On 31 measured rates of molecules in water, ωB97M-V's barriers are 13 kJ/mol (17%) off on average, which is over a hundredfold in rate. It orders 49 of 53 clearly different pairs of molecules' rates rightly, but its differences are about as far off as the measured ones are large. Against 19 etch rates of Si, Ge and their compounds, each taken as one site's barrier, it's 27 kJ/mol (30%) off, and orders only 16 of 21 clear pairs rightly, so it doesn't predict selectivities. Its 22 activation energies are 30 kJ/mol (51%) too low on average. No molecule tested an oxidation, fluoride's attack on Si, or any bond of Si or Ge but Si–O, and nothing tested HfO₂, ZrO₂, a low-k film or any III–V compound but AlN. In our own tests, three new searches in place of the one, with an earlier and less thorough way of following them up, moved 102 barriers by 4 kJ/mol (6%) on average, 13 of them by over 10, and by at most 26. Converging and vibrating the structures again in a triple-zeta basis on every atom moved 21 smaller cases' barriers by 1.2 kJ/mol (1.4%) on average, and by at most 4. The forces leave out the grid's response. Adding it, on a finer grid, moved 34 structures' free energies by 0.3 kJ/mol on average (0.4% of a typical barrier), and by at most 3.", "separate_reactants": {"about": "The zero of every level is the cluster alone at 1 mol/L, and the etchant together with its waters at 1 mol/L, each in the continuum.", "cluster": {"centre": "Si2", "centre's_charge": 1.91, "centre's_neighbours": [{"atoms": "Si2–C5", "group": "CH₂(Si), which leaves", "length_ang": 1.829, "bond_order": 0.81, "charge": -1.15}, {"atoms": "Si2–O1", "group": "OH", "length_ang": 1.635, "bond_order": 0.77, "charge": -0.91, "hydrogen_bonds_accepted": 0, "angle_from_the_leaving_atom": 110}, {"atoms": "Si2–O3", "group": "OH", "length_ang": 1.635, "bond_order": 0.77, "charge": -0.91, "hydrogen_bonds_accepted": 0, "angle_from_the_leaving_atom": 109}, {"atoms": "Si2–F4", "group": "F", "length_ang": 1.624, "bond_order": 0.62, "charge": -0.59, "hydrogen_bonds_accepted": 0, "angle_from_the_leaving_atom": 110}], "highest_filled_eV": -11.272, "lowest_empty_eV": 0.721}, "etchant_with_its_waters": {"molecules": "HF + 3 H₂O", "highest_filled_eV": -11.694}}, "mechanism": "direct: no adduct of the new group was found to lie on the path", "lowest_path_found": [{"point": "the reactants' complex", "molecules": "Si₂CH₇O₂F + HF + 3 H₂O", "free_energy_at_25_C_kJ_per_mol": {"ωB97M-V": 19.7, "PBE0-D3(BJ)": 14.4, "r²SCAN-D4": 12.3, "LC-ωPBE-D3(BJ)": 19.7, "CCSD(T)": 22.9, "ωB97M-V in C-PCM": 22.3}, "energy_without_thermal_terms_by_ωB97M-V_kJ_per_mol": -37.3, "centre": "Si2", "centre's_charge": 1.9, "centre's_neighbours": [{"atoms": "Si2–C5", "group": "CH₂(Si), which leaves", "length_ang": 1.838, "bond_order": 0.79, "charge": -1.15}, {"atoms": "Si2–O1", "group": "OH", "length_ang": 1.629, "bond_order": 0.79, "charge": -0.93, "hydrogen_bonds_accepted": 0, "angle_from_the_leaving_atom": 116}, {"atoms": "Si2–O3", "group": "OH", "length_ang": 1.636, "bond_order": 0.76, "charge": -0.9, "hydrogen_bonds_accepted": 1, "angle_from_the_leaving_atom": 109}, {"atoms": "Si2–F4", "group": "F", "length_ang": 1.622, "bond_order": 0.61, "charge": -0.59, "hydrogen_bonds_accepted": 0, "angle_from_the_leaving_atom": 109}]}, {"point": "saddle 1", "what": "Between the two ends of its descents, Si2–F7 forms, Si2–C5 breaks, H18 moves from F7 to O8, H22 moves from O9 to C5 and H24 moves from O8 to O9.", "unstable_mode_per_cm": "661i", "that_mode_mostly_changes": ["O9–H22", "C5–H22"], "free_energy_at_25_C_kJ_per_mol": {"ωB97M-V": 152.7, "PBE0-D3(BJ)": 155.4, "r²SCAN-D4": 138.7, "LC-ωPBE-D3(BJ)": 155.8, "CCSD(T)": 162.8, "ωB97M-V in C-PCM": 162.7}, "energy_without_thermal_terms_by_ωB97M-V_kJ_per_mol": 98.1, "centre": "Si2", "centre's_charge": 1.9, "centre's_neighbours": [{"atoms": "Si2–C5", "group": "CH₃(Si), which leaves", "length_ang": 2.017, "bond_order": 0.48, "charge": -1.09}, {"atoms": "Si2–O1", "group": "OH", "length_ang": 1.649, "bond_order": 0.75, "charge": -0.92, "hydrogen_bonds_accepted": 0, "angle_from_the_leaving_atom": 117}, {"atoms": "Si2–O3", "group": "OH", "length_ang": 1.666, "bond_order": 0.73, "charge": -0.9, "hydrogen_bonds_accepted": 0, "angle_from_the_leaving_atom": 123}, {"atoms": "Si2–F4", "group": "F", "length_ang": 1.684, "bond_order": 0.51, "charge": -0.64, "hydrogen_bonds_accepted": 0, "angle_from_the_leaving_atom": 86}, {"atoms": "Si2–F7", "group": "F", "length_ang": 1.736, "bond_order": 0.46, "charge": -0.63, "hydrogen_bonds_accepted": 1, "angle_from_the_leaving_atom": 85}], "other_changing_bonds": [{"atoms": "C5–H22", "length_ang": 1.257, "bond_order": 0.52}, {"atoms": "O9–H22", "length_ang": 1.446, "bond_order": 0.24}], "other_imaginary_modes_counted_as_real_per_cm": ["35i"]}, {"point": "the products' complex", "molecules": "SiH₂O₂F₂ + SiCH₆ + 3 H₂O", "free_energy_at_25_C_kJ_per_mol": {"ωB97M-V": -72.3, "PBE0-D3(BJ)": -66.3, "r²SCAN-D4": -77.3, "LC-ωPBE-D3(BJ)": -64.1, "CCSD(T)": -76.3, "ωB97M-V in C-PCM": -71.6}, "energy_without_thermal_terms_by_ωB97M-V_kJ_per_mol": -126.2, "centre": "Si2", "centre's_charge": 2.05, "centre's_neighbours": [{"atoms": "Si2–C5", "group": "CH₃(Si), which leaves", "length_ang": 4.236, "bond_order": 0, "charge": -0.88}, {"atoms": "Si2–O1", "group": "OH", "length_ang": 1.605, "bond_order": 0.81, "charge": -0.93, "hydrogen_bonds_accepted": 0}, {"atoms": "Si2–O3", "group": "OH", "length_ang": 1.599, "bond_order": 0.83, "charge": -0.94, "hydrogen_bonds_accepted": 0}, {"atoms": "Si2–F4", "group": "F", "length_ang": 1.6, "bond_order": 0.63, "charge": -0.59, "hydrogen_bonds_accepted": 0}, {"atoms": "Si2–F7", "group": "F", "length_ang": 1.609, "bond_order": 0.62, "charge": -0.59, "hydrogen_bonds_accepted": 0}]}], "barrier": {"at_25_C_kJ_per_mol": {"ωB97M-V": 152.7, "PBE0-D3(BJ)": 155.4, "r²SCAN-D4": 138.7, "LC-ωPBE-D3(BJ)": 155.8, "CCSD(T)": 162.8, "ωB97M-V in C-PCM": 162.7}, "range_over_the_methods_kJ_per_mol": 24.1, "that_range_as_percent_of_ωB97M-V's_barrier": 16, "by_ωB97M-V_it_runs": "from the separate reactants to saddle 1", "its_parts_by_ωB97M-V_kJ_per_mol": {"energy_in_a_vacuum": 121.9, "the_continuum": -23.8, "zero_point_energy": 3.2, "thermal_enthalpy": 0.3, "minus_T_times_entropy": 51.0}, "the_same_rise_by_the_structures'_B3LYP-D4_kJ_per_mol": 174.1}, "rates": [{"celsius": 25, "barrier_by_ωB97M-V_kJ_per_mol": 152.7, "log10_of_the_rate_per_second_with_1_mol_per_L_of_etchant": {"ωB97M-V": -14.0, "PBE0-D3(BJ)": -14.4, "r²SCAN-D4": -11.5, "LC-ωPBE-D3(BJ)": -14.5, "CCSD(T)": -15.7, "ωB97M-V in C-PCM": -15.7}, "log10_of_the_dilute_rate_constant_from_the_separate_reactants_by_ωB97M-V_L_per_mol_s": -14.0}, {"celsius": 80, "barrier_by_ωB97M-V_kJ_per_mol": 162.7, "log10_of_the_rate_per_second_with_1_mol_per_L_of_etchant": {"ωB97M-V": -11.2, "PBE0-D3(BJ)": -11.6, "r²SCAN-D4": -9.1, "LC-ωPBE-D3(BJ)": -11.7, "CCSD(T)": -12.7, "ωB97M-V in C-PCM": -12.7}}], "another_path": {"mechanism": "associative: the centre takes a new group, and the bond breaks afterwards", "points": ["the reactants' complex", {"point": "saddle 2", "what": "Between the two ends of its descents, Si2–F7 forms, H18 moves from F7 to O9, H21 moves from O9 to O10 and H23 moves from O10 to O3.", "unstable_mode_per_cm": "196i", "that_mode_mostly_changes": ["Si2–F7", "F7–H18", "O9–H18"], "free_energy_at_25_C_kJ_per_mol": {"ωB97M-V": 52.9, "PBE0-D3(BJ)": 55.4, "r²SCAN-D4": 46.5, "LC-ωPBE-D3(BJ)": 55.6, "CCSD(T)": 61.5, "ωB97M-V in C-PCM": 61.5}, "energy_without_thermal_terms_by_ωB97M-V_kJ_per_mol": -3.8, "centre": "Si2", "centre's_charge": 1.86, "centre's_neighbours": [{"atoms": "Si2–C5", "group": "CH₂(Si), which leaves", "length_ang": 1.857, "bond_order": 0.76, "charge": -1.13}, {"atoms": "Si2–O1", "group": "OH", "length_ang": 1.659, "bond_order": 0.73, "charge": -0.91, "hydrogen_bonds_accepted": 0, "angle_from_the_leaving_atom": 120}, {"atoms": "Si2–O3", "group": "OH", "length_ang": 1.658, "bond_order": 0.73, "charge": -0.89, "hydrogen_bonds_accepted": 1, "angle_from_the_leaving_atom": 117}, {"atoms": "Si2–F4", "group": "F", "length_ang": 1.671, "bond_order": 0.54, "charge": -0.63, "hydrogen_bonds_accepted": 0, "angle_from_the_leaving_atom": 99}, {"atoms": "Si2–F7", "group": "F", "length_ang": 2.149, "bond_order": 0.22, "charge": -0.61, "hydrogen_bonds_accepted": 1, "angle_from_the_leaving_atom": 85}], "other_changing_bonds": [{"atoms": "F7–H18", "length_ang": 1.244, "bond_order": 0.32}, {"atoms": "O9–H18", "length_ang": 1.12, "bond_order": 0.51}, {"atoms": "O9–H21", "length_ang": 1.031, "bond_order": 0.64}, {"atoms": "O10–H21", "length_ang": 1.532, "bond_order": 0.19}], "other_imaginary_modes_counted_as_real_per_cm": ["90i"]}, {"point": "intermediate 1", "what": "an adduct", "molecules": "Si₂CH₈O₂F₂ + 3 H₂O", "free_energy_at_25_C_kJ_per_mol": {"ωB97M-V": 22.3, "PBE0-D3(BJ)": 27.1, "r²SCAN-D4": 21.8, "LC-ωPBE-D3(BJ)": 26.5, "CCSD(T)": 23.9, "ωB97M-V in C-PCM": 23.6}, "energy_without_thermal_terms_by_ωB97M-V_kJ_per_mol": -40.2, "centre": "Si2", "centre's_charge": 1.88, "centre's_neighbours": [{"atoms": "Si2–C5", "group": "CH₂(Si), which leaves", "length_ang": 1.859, "bond_order": 0.77, "charge": -1.13}, {"atoms": "Si2–O1", "group": "OH₂", "length_ang": 1.917, "bond_order": 0.39, "charge": -0.73, "hydrogen_bonds_accepted": 0, "angle_from_the_leaving_atom": 90}, {"atoms": "Si2–O3", "group": "OH", "length_ang": 1.675, "bond_order": 0.71, "charge": -0.87, "hydrogen_bonds_accepted": 1, "angle_from_the_leaving_atom": 124}, {"atoms": "Si2–F4", "group": "F", "length_ang": 1.7, "bond_order": 0.52, "charge": -0.65, "hydrogen_bonds_accepted": 0, "angle_from_the_leaving_atom": 95}, {"atoms": "Si2–F7", "group": "F", "length_ang": 1.643, "bond_order": 0.59, "charge": -0.6, "hydrogen_bonds_accepted": 0, "angle_from_the_leaving_atom": 120}], "imaginary_modes_counted_as_real_per_cm": ["11i"]}, {"point": "saddle 3", "what": "Between the two ends of its descents, Si2–C5 breaks, H21 moves from O3 to O9 and H22 moves from O9 to C5.", "unstable_mode_per_cm": "645i", "that_mode_mostly_changes": ["O9–H22", "C5–H22"], "free_energy_at_25_C_kJ_per_mol": {"ωB97M-V": 153.3, "PBE0-D3(BJ)": 155.2, "r²SCAN-D4": 139.0, "LC-ωPBE-D3(BJ)": 156.7, "CCSD(T)": 163.4, "ωB97M-V in C-PCM": 160.0}, "energy_without_thermal_terms_by_ωB97M-V_kJ_per_mol": 93.2, "centre": "Si2", "centre's_charge": 1.9, "centre's_neighbours": [{"atoms": "Si2–C5", "group": "CH₃(Si), which leaves", "length_ang": 2.033, "bond_order": 0.46, "charge": -1.08}, {"atoms": "Si2–O1", "group": "OH", "length_ang": 1.668, "bond_order": 0.71, "charge": -0.9, "hydrogen_bonds_accepted": 0, "angle_from_the_leaving_atom": 117}, {"atoms": "Si2–O3", "group": "OH", "length_ang": 1.655, "bond_order": 0.76, "charge": -0.92, "hydrogen_bonds_accepted": 0, "angle_from_the_leaving_atom": 124}, {"atoms": "Si2–F4", "group": "F", "length_ang": 1.7, "bond_order": 0.49, "charge": -0.65, "hydrogen_bonds_accepted": 0, "angle_from_the_leaving_atom": 85}, {"atoms": "Si2–F7", "group": "F", "length_ang": 1.695, "bond_order": 0.5, "charge": -0.65, "hydrogen_bonds_accepted": 0, "angle_from_the_leaving_atom": 86}], "other_changing_bonds": [{"atoms": "C5–H22", "length_ang": 1.254, "bond_order": 0.53}, {"atoms": "O9–H22", "length_ang": 1.45, "bond_order": 0.24}]}, "the products' complex"], "barrier_at_25_C_kJ_per_mol": {"ωB97M-V": 153.3, "PBE0-D3(BJ)": 155.2, "r²SCAN-D4": 139.0, "LC-ωPBE-D3(BJ)": 156.7, "CCSD(T)": 163.4, "ωB97M-V in C-PCM": 160.0}}, "a_third_path": {"mechanism": "associative: the centre takes a new group, and the bond breaks afterwards", "points": ["the reactants' complex", {"point": "saddle 4", "what": "Between the two ends of its descents, Si2–F7 forms.", "unstable_mode_per_cm": "191i", "that_mode_mostly_changes": ["Si2–F7"], "free_energy_at_25_C_kJ_per_mol": {"ωB97M-V": 49.8, "PBE0-D3(BJ)": 51.8, "r²SCAN-D4": 44.7, "LC-ωPBE-D3(BJ)": 52.1, "CCSD(T)": 58.4, "ωB97M-V in C-PCM": 58.0}, "energy_without_thermal_terms_by_ωB97M-V_kJ_per_mol": -10.1, "centre": "Si2", "centre's_charge": 1.88, "centre's_neighbours": [{"atoms": "Si2–C5", "group": "CH₂(Si), which leaves", "length_ang": 1.849, "bond_order": 0.78, "charge": -1.13}, {"atoms": "Si2–O1", "group": "OH", "length_ang": 1.664, "bond_order": 0.72, "charge": -0.88, "hydrogen_bonds_accepted": 1, "angle_from_the_leaving_atom": 116}, {"atoms": "Si2–O3", "group": "OH", "length_ang": 1.65, "bond_order": 0.75, "charge": -0.91, "hydrogen_bonds_accepted": 0, "angle_from_the_leaving_atom": 120}, {"atoms": "Si2–F4", "group": "F", "length_ang": 1.655, "bond_order": 0.56, "charge": -0.62, "hydrogen_bonds_accepted": 0, "angle_from_the_leaving_atom": 102}, {"atoms": "Si2–F7", "group": "F", "length_ang": 2.299, "bond_order": 0.17, "charge": -0.64, "hydrogen_bonds_accepted": 1, "angle_from_the_leaving_atom": 84}]}, {"point": "intermediate 2", "what": "an adduct", "molecules": "Si₂CH₇O₂F₂⁻ + H₃O⁺ + 2 H₂O", "free_energy_at_25_C_kJ_per_mol": {"ωB97M-V": 37.7, "PBE0-D3(BJ)": 39.1, "r²SCAN-D4": 29.7, "LC-ωPBE-D3(BJ)": 41.6, "CCSD(T)": 44.1, "ωB97M-V in C-PCM": 44.7}, "energy_without_thermal_terms_by_ωB97M-V_kJ_per_mol": -36.7, "centre": "Si2", "centre's_charge": 1.86, "centre's_neighbours": [{"atoms": "Si2–C5", "group": "CH₂(Si), which leaves", "length_ang": 1.871, "bond_order": 0.75, "charge": -1.12}, {"atoms": "Si2–O1", "group": "OH", "length_ang": 1.692, "bond_order": 0.69, "charge": -0.87, "hydrogen_bonds_accepted": 1, "angle_from_the_leaving_atom": 123}, {"atoms": "Si2–O3", "group": "OH", "length_ang": 1.712, "bond_order": 0.64, "charge": -0.85, "hydrogen_bonds_accepted": 1, "angle_from_the_leaving_atom": 121}, {"atoms": "Si2–F4", "group": "F", "length_ang": 1.744, "bond_order": 0.45, "charge": -0.63, "hydrogen_bonds_accepted": 1, "angle_from_the_leaving_atom": 92}, {"atoms": "Si2–F7", "group": "F", "length_ang": 1.739, "bond_order": 0.47, "charge": -0.67, "hydrogen_bonds_accepted": 0, "angle_from_the_leaving_atom": 93}]}, {"point": "saddle 5", "what": "Between the two ends of its descents, Si2–C5 breaks, H21 moves from O10 to O9, H22 moves from O9 to C5 and H23 moves from O8 to O10.", "unstable_mode_per_cm": "524i", "that_mode_mostly_changes": ["O9–H22", "C5–H22"], "free_energy_at_25_C_kJ_per_mol": {"ωB97M-V": 153.9, "PBE0-D3(BJ)": 154.2, "r²SCAN-D4": 138.4, "LC-ωPBE-D3(BJ)": 156.3, "CCSD(T)": 163.6, "ωB97M-V in C-PCM": 157.7}, "energy_without_thermal_terms_by_ωB97M-V_kJ_per_mol": 92.1, "centre": "Si2", "centre's_charge": 1.91, "centre's_neighbours": [{"atoms": "Si2–C5", "group": "CH₃(Si), which leaves", "length_ang": 2.027, "bond_order": 0.47, "charge": -1.08}, {"atoms": "Si2–O1", "group": "OH", "length_ang": 1.662, "bond_order": 0.72, "charge": -0.9, "hydrogen_bonds_accepted": 0, "angle_from_the_leaving_atom": 116}, {"atoms": "Si2–O3", "group": "OH", "length_ang": 1.67, "bond_order": 0.71, "charge": -0.86, "hydrogen_bonds_accepted": 1, "angle_from_the_leaving_atom": 125}, {"atoms": "Si2–F4", "group": "F", "length_ang": 1.702, "bond_order": 0.5, "charge": -0.65, "hydrogen_bonds_accepted": 0, "angle_from_the_leaving_atom": 86}, {"atoms": "Si2–F7", "group": "F", "length_ang": 1.678, "bond_order": 0.51, "charge": -0.64, "hydrogen_bonds_accepted": 0, "angle_from_the_leaving_atom": 86}], "other_changing_bonds": [{"atoms": "C5–H22", "length_ang": 1.24, "bond_order": 0.55}, {"atoms": "O9–H22", "length_ang": 1.478, "bond_order": 0.22}]}, "the products' complex"], "barrier_at_25_C_kJ_per_mol": {"ωB97M-V": 153.9, "PBE0-D3(BJ)": 154.2, "r²SCAN-D4": 138.4, "LC-ωPBE-D3(BJ)": 156.3, "CCSD(T)": 163.6, "ωB97M-V in C-PCM": 157.7}}, "net_reaction": {"about": "That bond's reaction with the neutral reagent, between separate molecules in the continuum with no explicit water, each at 1 mol/L but for water, which is pure. Against eight measured equilibria, ωB97M-V's net reactions are 28 kJ/mol (109%) too favourable for the four in which HF replaces a borate's OH, and 6 (47%) off on average for the rest. Against the NBS tables (Wagman et al., J. Phys. Chem. Ref. Data 11, Suppl. 2, 1982), ωB97M-V in SMD hydrates a lone HF 14 kJ/mol (43%) too weakly, and a water 4 kJ/mol (16%) too strongly, which by itself makes the side with HF too high.", "smiles": "F + O[Si](O)(F)C[SiH3] >> C[SiH3] + O[Si](O)(F)F", "free_energy_at_25_C_kJ_per_mol": {"ωB97M-V": -119.5, "PBE0-D3(BJ)": -113.0, "r²SCAN-D4": -127.0, "LC-ωPBE-D3(BJ)": -111.5, "CCSD(T)": -122.2, "ωB97M-V in C-PCM": -123.0}, "energy_without_thermal_terms_by_ωB97M-V_kJ_per_mol": -114.7}, "starts_in_the_search": 8042, "series": ["Si–CH₂SiH₃, with OH or F on the centre, in which what changes is the number of F groups on the centre", "Si(OH)₂F–CH₂SiH₃ with each etchant"], "structures_ang": {"the separate cluster": ["O 1.239 -0.969 -1.337", "Si 0.697 -0.942 0.206", "O -0.572 -1.939 0.470", "F 1.916 -1.478 1.137", "C 0.239 0.766 0.675", "Si -1.131 1.597 -0.307", "H 1.563 -1.793 -1.733", "H -0.510 -2.887 0.274", "H -0.060 0.757 1.738", "H 1.142 1.397 0.601", "H -0.752 1.716 -1.737", "H -1.381 2.959 0.229", "H -2.391 0.817 -0.216"], "the reactants' complex": ["O -0.322 -0.850 2.095", "Si -1.034 0.201 1.074", "O -0.966 -0.299 -0.482", "F -2.584 0.165 1.551", "C -0.434 1.936 1.165", "Si -1.190 3.189 -0.012", "F 2.201 -1.505 1.561", "O -0.528 -2.929 -0.980", "O 1.356 0.335 -1.925", "O 2.054 -1.991 -0.754", "H 0.626 -1.090 1.954", "H -0.908 -1.271 -0.676", "H 0.657 1.922 0.988", "H -0.582 2.298 2.198", "H -2.667 3.237 0.146", "H -0.880 2.841 -1.421", "H -0.648 4.544 0.265", "H 0.479 0.289 -1.485", "H -0.835 -3.296 -1.825", "H -0.840 -3.550 -0.301", "H 1.780 1.125 -1.557", "H 1.188 -2.453 -0.868", "H 1.923 -1.118 -1.219", "H 2.155 -1.729 0.509"], "saddle 1": ["O -1.508 1.619 -0.381", "Si -1.069 0.029 -0.357", "O -2.041 -1.094 0.395", "F -1.826 -0.281 -1.829", "C 0.655 -0.444 -1.291", "Si 1.110 1.324 -1.895", "F -0.086 0.211 1.063", "O 0.892 -2.123 2.204", "O 0.283 -2.901 -0.297", "O -0.769 3.370 1.605", "H -1.215 2.182 0.373", "H -1.841 -1.244 1.330", "H 0.669 -0.917 -2.290", "H 1.619 -0.603 -0.772", "H 0.095 1.843 -2.832", "H 2.390 1.128 -2.615", "H 1.326 2.231 -0.751", "H 0.669 -1.199 1.970", "H 1.840 -2.112 2.409", "H 0.038 3.094 2.069", "H -0.632 -3.228 -0.286", "H 0.303 -1.541 -0.788", "H -1.439 3.435 2.304", "H 0.536 -2.780 0.660"], "the products' complex": ["O 0.077 -2.110 -0.037", "Si -1.475 -1.726 -0.167", "O -1.876 -0.251 -0.635", "F -2.084 -2.737 -1.248", "C 1.451 1.121 -1.292", "Si 0.670 0.595 -2.907", "F -2.233 -2.091 1.206", "O -1.555 1.806 0.927", "O 1.716 -0.814 1.616", "O -0.356 0.479 2.960", "H 2.303 -0.197 1.148", "H -1.766 0.560 -0.042", "H 1.727 2.187 -1.329", "H 0.754 0.973 -0.455", "H -0.567 1.370 -3.189", "H 0.324 -0.850 -2.910", "H 1.611 0.829 -4.037", "H -0.945 -0.224 3.275", "H 2.364 0.535 -1.096", "H -1.141 1.380 1.724", "H 0.703 -1.626 0.568", "H 2.303 -1.377 2.148", "H -2.403 2.161 1.237", "H 0.396 0.007 2.535"], "saddle 2": ["O -2.430 0.781 -0.170", "Si -0.815 0.656 0.191", "O 0.278 1.114 -0.968", "F -0.796 2.060 1.096", "C -0.235 -0.542 1.485", "Si -1.591 -1.419 2.429", "F -1.024 -1.080 -1.059", "O 1.270 3.639 -0.969", "O 0.875 -2.400 -1.539", "O 2.458 -0.407 -1.503", "H -2.754 0.069 -0.742", "H 0.594 2.053 -0.914", "H 0.374 0.014 2.219", "H 0.413 -1.311 1.036", "H -1.015 -2.316 3.468", "H -2.478 -0.444 3.118", "H -2.433 -2.250 1.531", "H -0.046 -1.812 -1.298", "H 1.525 3.944 -0.083", "H 0.610 4.286 -1.265", "H 1.621 -1.689 -1.551", "H 1.061 -3.005 -0.800", "H 1.714 0.231 -1.340", "H 2.823 -0.171 -2.371"], "intermediate 1": ["O 0.619 0.738 -0.076", "Si -1.218 0.289 0.236", "O -0.724 -0.390 1.684", "F -2.865 0.054 0.582", "C -1.250 -0.634 -1.378", "Si -1.621 0.426 -2.877", "F -1.433 1.918 0.247", "O 1.384 -2.135 2.017", "O 1.751 2.300 1.745", "O 2.327 -1.240 -0.365", "H 1.267 -0.018 -0.239", "H -1.458 -0.717 2.227", "H -0.285 -1.132 -1.565", "H -2.027 -1.415 -1.330", "H -1.675 -0.406 -4.108", "H -0.577 1.465 -3.073", "H -2.931 1.113 -2.733", "H 1.410 2.090 2.629", "H 0.638 -1.491 1.972", "H 1.927 -1.844 2.766", "H 1.544 3.240 1.618", "H 1.039 1.342 0.604", "H 2.087 -1.694 0.483", "H 2.074 -1.858 -1.069"], "saddle 3": ["O -1.431 2.380 0.148", "Si -0.903 0.843 -0.225", "O -1.745 -0.468 0.333", "F -1.758 0.799 -1.693", "C 0.764 0.702 -1.380", "Si 1.060 2.582 -1.625", "F 0.165 0.868 1.091", "O 1.339 -2.398 1.445", "O 0.466 -1.934 -1.024", "O -0.960 -1.622 2.767", "H -2.090 2.733 -0.468", "H -1.463 -0.820 1.204", "H 0.724 0.450 -2.455", "H 1.771 0.492 -0.972", "H -0.079 3.216 -2.319", "H 2.255 2.637 -2.499", "H 1.360 3.247 -0.343", "H 0.555 -2.185 2.004", "H 1.558 -3.320 1.648", "H -0.849 -1.016 3.517", "H -0.462 -2.221 -1.024", "H 0.466 -0.487 -1.115", "H -1.547 -2.323 3.093", "H 0.806 -2.158 -0.107"], "saddle 4": ["O 2.258 -0.183 -1.022", "Si 1.566 -1.086 0.192", "O 2.315 -1.064 1.662", "F 2.106 -2.586 -0.253", "C -0.268 -1.296 0.084", "Si -1.159 -1.666 1.689", "F 1.038 1.012 0.968", "O 0.631 1.392 -2.616", "O -0.396 2.303 -0.395", "O -2.883 1.455 -0.094", "H 2.890 -0.667 -1.577", "H 2.174 -0.231 2.138", "H -0.727 -0.397 -0.353", "H -0.466 -2.132 -0.608", "H -2.608 -1.885 1.435", "H -0.618 -2.897 2.325", "H -1.029 -0.550 2.659", "H 0.265 1.706 0.279", "H 1.281 0.825 -2.136", "H 1.164 2.030 -3.115", "H -0.090 2.043 -1.323", "H -1.340 1.971 -0.285", "H -3.004 0.580 -0.498", "H -3.100 1.324 0.843"], "intermediate 2": ["O 1.197 -0.309 -1.697", "Si 0.494 -0.895 -0.274", "O -1.184 -0.610 -0.084", "F 0.749 0.683 0.424", "C 1.478 -1.728 1.081", "Si 0.469 -2.168 2.591", "F 0.124 -2.405 -1.053", "O -0.290 1.689 -2.865", "O -2.006 1.659 -0.962", "O -0.744 2.876 0.920", "H 1.257 -0.985 -2.388", "H -1.728 -1.347 -0.402", "H 2.293 -1.068 1.418", "H 1.927 -2.662 0.706", "H 1.305 -2.842 3.622", "H -0.123 -0.957 3.219", "H -0.646 -3.091 2.248", "H 0.215 2.514 -2.930", "H -1.382 1.762 -1.777", "H 0.339 1.020 -2.489", "H -1.777 0.724 -0.601", "H -1.618 2.281 -0.249", "H -0.066 2.165 0.866", "H -0.284 3.695 0.678"], "saddle 5": ["O -0.962 2.635 0.067", "Si -0.752 0.993 -0.090", "O -1.737 -0.027 0.792", "F -1.749 0.878 -1.464", "C 0.749 0.389 -1.310", "Si 1.361 2.140 -1.824", "F 0.389 0.970 1.140", "O -1.122 -1.385 3.067", "O -0.135 -2.083 -0.711", "O 0.721 -2.843 1.701", "H -1.599 3.023 -0.551", "H -2.535 -0.331 0.336", "H 0.588 0.037 -2.346", "H 1.728 0.045 -0.930", "H 0.304 2.881 -2.540", "H 2.476 1.847 -2.754", "H 1.872 2.885 -0.658", "H -0.777 -0.763 3.726", "H -1.367 -0.828 2.287", "H 1.612 -2.506 1.884", "H 0.220 -2.387 0.177", "H 0.229 -0.665 -0.915", "H 0.119 -2.322 2.293", "H 0.365 -2.581 -1.377"]}, "run_times": ["search by a learned potential (OrbMol-v2) plus a model of solvation (24 atoms): 803 s on 32 vCPUs (AMD EPYC).", "convergence of saddles, with the descents to their ends, by B3LYP-D4 in C-PCM water, in PySCF, 7 runs (24 atoms): 316 to 1,020 s each on 8 vCPUs (AMD EPYC).", "relaxation of the lowest candidates by B3LYP-D4 in C-PCM water, in PySCF, 4 runs (24 atoms): 270 to 497 s each on 8 vCPUs (AMD EPYC, Intel Xeon).", "vibrations by B3LYP-D4 in C-PCM water, in PySCF, 10 runs (24 atoms): 429 to 670 s each on 16 vCPUs (AMD EPYC, Intel Xeon).", "def2-TZVPD single points in PySCF, in four functionals in SMD water, and in ωB97M-V also in C-PCM and a vacuum, 16 runs (2 to 24 atoms): 11 to 813 s each on 4 vCPUs (AMD EPYC, Intel Xeon).", "search by a learned potential (OrbMol-v2) plus a model of solvation, 2 runs (11 to 13 atoms): 39 to 238 s each on 16 vCPUs (AMD EPYC).", "relaxation of the lowest candidates by B3LYP-D4 in C-PCM water, in PySCF, 5 runs (2 to 13 atoms): 12 to 165 s each on 4 vCPUs (AMD EPYC, Intel Xeon).", "vibrations by B3LYP-D4 in C-PCM water, in PySCF, 5 runs (2 to 13 atoms): 7 to 311 s each on 4 vCPUs (AMD EPYC, Intel Xeon).", "search by a learned potential (OrbMol-v2) plus a model of solvation, 3 runs (2 to 8 atoms): 11 to 118 s each on 4 vCPUs (AMD EPYC, Intel Xeon)."]}